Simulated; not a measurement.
{"formula": "Ti12PdZn3", "space_group": "P4/mmm", "property": "electric field gradients and quadrupole couplings", "method": {"name": "r²SCAN", "program": "our DFT code", "known_error": "In our tests on 74 crystals, none a known magnet or with a U, 83 quadrupole couplings lay typically 10% from the measured ones, but small ones can be far off, and in four salts with nearly degenerate d orbitals Fe's Mössbauer splittings were mostly 1.6 to 3 times too large."}, "notes": ["The gradients are for atoms at rest. Vzz is the tensor's principal value of largest size. A coupling is the size of eQVzz/h, for the isotope's tabulated quadrupole moment Q (Stone, IAEA, INDC(NDS)-0833, 2021). A site's number counts its element's sites in the structure's order.", "The gradient at Pd is what is left of large parts that cancel. In our repeats of gradients over 0.3 × 10²¹ V/m² that passed our other checks, our DFT code's and VASP's sizes differed by over a quarter at 3 of 36 sites of Pd and 12 of 55 of Pt.", "The remaining notes are on the crystal's structure and ground state.", "r²SCAN can give a metal moments that are too large, or that the real one lacks, and can choose the wrong order."], "caution": "Some of these results are doubtful; see the notes after them.", "structure": {"cell": {"a": 3.997, "c": 16.23}, "sites": [["Ti", "1a", 0, 0, 0], ["Ti", "1b", 0, 0, 0.5], ["Ti", "2g", 0, 0, 0.2527], ["Ti", "4i", 0, 0.5, 0.1278], ["Ti", "4i", 0, 0.5, 0.3762], ["Pd", "1c", 0.5, 0.5, 0], ["Zn", "1d", 0.5, 0.5, 0.5], ["Zn", "2h", 0.5, 0.5, 0.2516]], "relaxed_in": "r²SCAN", "starting_structure": "a calculated one from the Alexandria database"}, "values": {"sites": {"Ti1": {"Vzz_1e21_V_per_m2": 0.56, "asymmetry": 0.61, "isotope": "49Ti", "quadrupole_coupling_size_MHz": 3.37, "highest_NQR_line_MHz": 0.694}, "Ti2": {"Vzz_1e21_V_per_m2": -0.57, "asymmetry": 0.23, "isotope": "49Ti", "quadrupole_coupling_size_MHz": 3.38, "highest_NQR_line_MHz": 0.721}, "Ti3": {"Vzz_1e21_V_per_m2": -0.55, "asymmetry": 0.03, "isotope": "49Ti", "quadrupole_coupling_size_MHz": 3.29, "highest_NQR_line_MHz": 0.706}, "Ti4": {"Vzz_1e21_V_per_m2": -0.98, "asymmetry": 0.08, "isotope": "49Ti", "quadrupole_coupling_size_MHz": 5.86, "highest_NQR_line_MHz": 1.25}, "Ti5": {"Vzz_1e21_V_per_m2": -0.84, "asymmetry": 0.94, "isotope": "49Ti", "quadrupole_coupling_size_MHz": 5.0, "highest_NQR_line_MHz": 0.969}, "Pd": {"Vzz_1e21_V_per_m2": -2.31, "asymmetry": 0.48, "isotope": "105Pd", "quadrupole_coupling_size_MHz": 36.9, "highest_NQR_line_MHz": 10.6}, "Zn1": {"Vzz_1e21_V_per_m2": 0.41, "asymmetry": 0.31, "Vzz_axis": "at right angles to c", "isotope": "67Zn", "quadrupole_coupling_size_MHz": 1.2, "highest_NQR_line_MHz": 0.354}, "Zn2": {"Vzz_1e21_V_per_m2": -0.28, "asymmetry": 0.8, "Vzz_axis": "at 45° to its shortest bond (to Ti)", "isotope": "67Zn", "quadrupole_coupling_size_MHz": 0.831, "highest_NQR_line_MHz": 0.227}}}, "ground_state": {"method": "r²SCAN", "program": "our DFT code", "energy_above_hull_meV_per_atom": 58, "magnetic_order": "ferrimagnetic", "kind_of_order_is_decided_in_this_method": false}, "notes_on_the_results": {"notes": ["At Ti1, Ti2, Ti3, Ti4, Ti5 and Pd, a coarser mesh of k-points may change the gradient by up to a quarter, or by 0.04 × 10²¹ V/m² where it is small.", "The gradients are those of the magnetic state, whose order, uneven filling of the orbitals or slight distortion can give a site a gradient or an asymmetry that the structure's symmetry forbids. Where it makes a site's atoms differ, the largest is given. Vzz runs from −0.28 to +0.19 at Zn2, from −0.55 to −0.39 at Ti3, from −0.98 to +0.54 at Ti4 and from −0.84 to +0.82 at Ti5. An NQR line leaves out the hyperfine field of that order, which would split it.", "Where the asymmetry is near 1, Vzz's sign and axis say little.", "The remaining notes are on the crystal's structure and ground state.", "The magnetic order is undecided, since the lowest states are too close to rank with confidence.", "In its magnetic order, a distortion shifts atoms by up to 0.04 Å, which is averaged out in the structure that is given."]}, "run_times": {"this_property": ["Our DFT code, r²SCAN single point with electric field gradients, 2 runs (16 atoms, spin-polarised): 2.0 min (324 k-points) and 6.9 min (720 k-points) on 16 vCPUs."]}}